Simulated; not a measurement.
{"title": "H₂O(g) → OH* + H*, at two bonded surface atoms (bare Ge and bare Ge) on otherwise H-covered Ge(110)", "sort": "dissociative adsorption", "process": "epitaxy on Ge from the vapour, or its doping, pretreatment or contamination", "equation": "H₂O(g) → OH* + H*", "surface": "H-covered Ge(110): unreconstructed. Each dangling bond bears H, except at the reacting site. The site is two bonded surface atoms (Ge and Ge), which are bare. What it costs to uncover a site isn't counted. In the equation, * marks a group on the surface.", "molecules": ["water"], "series": [{"series": "dissociative adsorption, as the reaction changes (crystal: Ge; face: (110); cover of the other sites: H; at two bonded surface atoms (bare Ge and bare Ge))", "what_changes": "the reaction", "here": "H₂O(g) → OH* + H*"}, {"series": "dissociative adsorption, as the crystal changes (reaction: H₂O(g) → OH* + H*; face: (110); cover of the other sites: H; site: two bonded surface atoms)", "what_changes": "the crystal", "here": "Ge, at two bonded surface atoms (bare Ge and bare Ge)"}, {"series": "dissociative adsorption, as the face changes (reaction: H₂O(g) → OH* + H*; crystal: Ge; cover of the other sites: H)", "what_changes": "the face", "here": "(110), at two bonded surface atoms (bare Ge and bare Ge)"}], "method": {"slab": "The slab has 5 atomic layers, and was built at the bulk's r²SCAN+rVV10 lattice constants. Its lowest layer is held, as is the underside's ending of H. The top's reconstruction and cover were chosen, and weren't tested against others. For this record DFT relaxed all but the 24 held atoms of the slab's 82 (Ge₆₀H₂₂), in a periodic cell of 12.00 by 11.31 Å at 90° (1.36 nm²) that is 25 Å high.", "dft": "Plane-wave PAW DFT in our DFT code, with a cutoff of 540 eV (around which the plane waves fade out), a 2×2 mesh of k-points shifted from Γ by 0.5 and 0.5 of a step, Gaussian smearing of 0.02 eV and a dipole correction. Each gas is one molecule in a box, at the same cutoff. Structures were converged on r²SCAN+rVV10's own forces, to 0.03 eV/Å unless a doubt says otherwise, by our optimiser, in which a learned potential only chooses the next point. Each energy is then a single point with a search for lower electronic states, magnetic ones included. The values in HSE06-D3(BJ), rev-vdW-DF2 and RPBE are such single points on r²SCAN+rVV10's structures, and not those methods' own minima or saddles. RPBE has no dispersion term, so can put a state that dispersion binds, as it does a large adsorbed molecule, far too high.", "search": "Paths were searched with the potential PET-MAD (PET-MAD-S 1.6, learned from r²SCAN without spin), with D3(BJ) added. From 2 choices of reacting atoms it relaxed 112 poses with the bonds half made, tried to climb from 16 of them to saddles, and drove the bonds from 10 other starts, and found 22 paths, repeats included. 2 of the lowest paths were then tried in DFT. The record gives one that runs downhill from the gas if there is one, and otherwise the lowest, preferring those without side reactions. Each saddle has a negative curvature in DFT, and was followed down on both sides. A lower path, or another reaction altogether, may exist. Any barrier between the gas and the path's start wasn't searched for in DFT.", "clusters": "A value “on a cluster” is the slab's in HSE06-D3(BJ), plus the named method's less HSE06-D3(BJ)'s on H14Ge6O, which is cut from each structure around the reacting atoms, with H on its 10 cut bonds. A gas is its own cluster. Those runs are our DFT code's, all-electron and scalar-relativistic, with the functionals in x2c-TZVPPall with added diffuse functions, and with no counterpoise correction. CCSD(T) is on restricted Hartree–Fock orbitals, with a frozen core and frozen natural orbitals, in x2c-TZVPPall, and MP2 adds the step to x2c-QZVPPall with diffuse functions, without extrapolating. Whatever the cluster leaves out, such as most of a molecule's binding by dispersion, stays the hybrid's. As a test of the cut, the change from r²SCAN+rVV10 to HSE06-D3(BJ) in the barrier differs by 0.02 eV between cluster and slab, or 2% of that value.", "zero_point_terms": "They are harmonic, from the vibrations of 11 atoms at and around the reacting bonds, with all the others held. Each is for r²SCAN+rVV10's own states, and needn't suit a method whose value is between others.", "warnings": "The optimiser's points go through the program's interface for dynamics, which can warn of a trajectory's energy whenever the search jumps to an unrelated structure. A real change of electronic state at a given structure shows against its single point, and is then listed as a doubt."}, "known_errors": ["This sort of step missed our check against measurements. Against 3 measured activation energies of hydrides' and HCl's sticking on Si(001) and Ge(001), with zero-point terms added and the lowest of our mechanisms for each, r²SCAN+rVV10 was off by 0.33 eV on average (98% of their mean size), and too low in each. On the same structures the error was 0.26 eV (77%) in HSE06-D3(BJ), 0.21 eV (62%) in rev-vdW-DF2, 0.19 eV (57%) in RPBE. An apparent activation energy of sticking is only a rough measure of the saddle's energy from the gas.", "In 94 random steps of this kind, a second search with two to four times the tries found a path more than 0.1 eV lower, or one with no barrier, in 6, where barriers averaged 1.0 eV. Six slower ones hadn't ended, and neither search can find a mechanism that wasn't among its routes.", "On our structures, mostly of non-metals, VASP's single points repeated 133 of r²SCAN+rVV10's barriers to 0.008 eV on average (1% of their mean size), and 159 reaction energies to 0.012 eV (1%). A finer k-mesh moved such values by under 0.01 eV on average (under 1%), and by 0.17 eV at most.", "Energies are electronic ones, extrapolated to no smearing, with no zero-point, thermal or entropy terms and no spin–orbit coupling. They hold for this slab and coverage, and the slab's size wasn't varied for this case."], "reacting_bonds": {"site_and_mechanism": "OH goes to a surface Ge atom and H to the other", "bonds_to_form": ["O83–Ge4", "H84–Ge8"], "bonds_to_break": ["O83–H84"]}, "outcome": "One saddle was found on the path.", "values": [{"quantity": "barrier", "definition": "The energy of the saddle less that of the adsorbed complex. The path itself starts 0.06 eV above the latter, and no barrier between those two was calculated.", "eV": {"r²SCAN+rVV10": 1.04, "CCSD(T) on a cluster": 1.22, "HSE06-D3(BJ)": 1.2, "rev-vdW-DF2": 1.18, "RPBE": 1.2, "ωB97M-V on a cluster": 1.31}, "agreement": "The slab's 3 methods with dispersion span 0.16 eV, or 15% of r²SCAN+rVV10's value.", "zero_point_term_to_add_eV": {"r²SCAN+rVV10": -0.16}}, {"quantity": "saddle's energy from the gas", "definition": "The energy of the saddle less that of the reactants apart. It's negative where the saddle lies below the gas's level.", "eV": {"r²SCAN+rVV10": 0.34, "CCSD(T) on a cluster": 0.59, "HSE06-D3(BJ)": 0.54, "rev-vdW-DF2": 0.59, "RPBE": 0.98, "ωB97M-V on a cluster": 0.57}, "agreement": "The slab's 3 methods with dispersion agree on the sign, and span 0.25 eV, or 74% of r²SCAN+rVV10's value. RPBE, without dispersion, has the same sign as r²SCAN+rVV10.", "zero_point_term_to_add_eV": {"r²SCAN+rVV10": -0.06}}, {"quantity": "reverse barrier", "definition": "The energy of the saddle less that of the path's end.", "eV": {"r²SCAN+rVV10": 1.79, "CCSD(T) on a cluster": 2.0, "HSE06-D3(BJ)": 1.88, "rev-vdW-DF2": 1.63, "RPBE": 1.71, "ωB97M-V on a cluster": 2.03}, "agreement": "The slab's 3 methods with dispersion span 0.25 eV, or 14% of r²SCAN+rVV10's value.", "zero_point_term_to_add_eV": {"r²SCAN+rVV10": -0.05}}, {"quantity": "adsorption energy", "definition": "The energy of the adsorbed complex less that of the reactants apart. It's negative where the gas binds, before it reacts. Only places near the reacting sites were searched.", "eV": {"r²SCAN+rVV10": -0.71, "CCSD(T) on a cluster": -0.64, "HSE06-D3(BJ)": -0.66, "rev-vdW-DF2": -0.59, "RPBE": -0.21, "ωB97M-V on a cluster": -0.74}, "agreement": "The slab's 3 methods with dispersion agree on the sign, and span 0.12 eV, or 17% of r²SCAN+rVV10's value. RPBE, without dispersion, has the same sign as r²SCAN+rVV10.", "zero_point_term_to_add_eV": {"r²SCAN+rVV10": 0.1}}, {"quantity": "reaction energy", "definition": "The energy of the path's end less that of the reactants apart. It's negative where the step releases energy. The product is the minimum in which this path ends, and may not be the lowest.", "eV": {"r²SCAN+rVV10": -1.45, "CCSD(T) on a cluster": -1.42, "HSE06-D3(BJ)": -1.34, "rev-vdW-DF2": -1.04, "RPBE": -0.73, "ωB97M-V on a cluster": -1.45}, "agreement": "The slab's 3 methods with dispersion agree on the sign, and span 0.41 eV, or 28% of r²SCAN+rVV10's value. RPBE, without dispersion, has the same sign as r²SCAN+rVV10.", "zero_point_term_to_add_eV": {"r²SCAN+rVV10": -0.01}}], "rate_constants": {"about": "log₁₀ of rates in s⁻¹ over one saddle at one site, by harmonic transition-state theory. Each takes its method's energies, and r²SCAN+rVV10's quantum vibrations of the atoms that the zero-point terms cover, with those under 50 cm⁻¹ raised to that. The spread is that of the methods with dispersion. It isn't the whole error, since tunnelling, other paths, anharmonic motion and the other atoms' entropy are left out. None is given where a barrier is too low for the theory, or from a molecule that the method binds by under 3kT. They haven't been checked against measurements, and aren't rates of growth or etching.", "tables": [{"of": "From the gas over the saddle. It's for a free site and an ideal gas at 1 Torr, and holds while adsorbed molecules mostly desorb again. None is given where they would mostly fill the site.", "rates": [{"celsius": 300, "log10_per_second": {"r²SCAN+rVV10": -0.5, "CCSD(T) on a cluster": -2.7, "HSE06-D3(BJ)": -2.3, "rev-vdW-DF2": -2.7, "RPBE": -6.2, "ωB97M-V on a cluster": -2.6}, "spread_in_decades": 2.2}, {"celsius": 400, "log10_per_second": {"r²SCAN+rVV10": -0.1, "CCSD(T) on a cluster": -2.0, "HSE06-D3(BJ)": -1.6, "rev-vdW-DF2": -2.0, "RPBE": -4.9, "ωB97M-V on a cluster": -1.9}, "spread_in_decades": 1.9}, {"celsius": 500, "log10_per_second": {"r²SCAN+rVV10": 0.2, "CCSD(T) on a cluster": -1.4, "HSE06-D3(BJ)": -1.1, "rev-vdW-DF2": -1.4, "RPBE": -4.0, "ωB97M-V on a cluster": -1.4}, "spread_in_decades": 1.6}]}, {"of": "From the adsorbed complex over the saddle. The molecule can desorb instead, so this doesn't rank gases by how readily they react.", "rates": [{"celsius": 300, "log10_per_second": {"r²SCAN+rVV10": 4.5, "CCSD(T) on a cluster": 2.9, "HSE06-D3(BJ)": 3.1, "rev-vdW-DF2": 3.3, "RPBE": null, "ωB97M-V on a cluster": 2.1}, "spread_in_decades": 2.4}, {"celsius": 400, "log10_per_second": {"r²SCAN+rVV10": 5.6, "CCSD(T) on a cluster": 4.3, "HSE06-D3(BJ)": 4.5, "rev-vdW-DF2": 4.6, "RPBE": null, "ωB97M-V on a cluster": 3.6}, "spread_in_decades": 2.0}, {"celsius": 500, "log10_per_second": {"r²SCAN+rVV10": 6.5, "CCSD(T) on a cluster": 5.3, "HSE06-D3(BJ)": 5.5, "rev-vdW-DF2": 5.6, "RPBE": null, "ωB97M-V on a cluster": 4.8}, "spread_in_decades": 1.7}]}, {"of": "Backwards from the path's end over the saddle.", "rates": [{"celsius": 300, "log10_per_second": {"r²SCAN+rVV10": -2.6, "CCSD(T) on a cluster": -4.5, "HSE06-D3(BJ)": -3.4, "rev-vdW-DF2": -1.2, "RPBE": -2.0, "ωB97M-V on a cluster": -4.8}, "spread_in_decades": 3.6}, {"celsius": 400, "log10_per_second": {"r²SCAN+rVV10": -0.4, "CCSD(T) on a cluster": -2.0, "HSE06-D3(BJ)": -1.0, "rev-vdW-DF2": 0.9, "RPBE": 0.2, "ωB97M-V on a cluster": -2.2}, "spread_in_decades": 3.1}, {"celsius": 500, "log10_per_second": {"r²SCAN+rVV10": 1.3, "CCSD(T) on a cluster": -0.1, "HSE06-D3(BJ)": 0.7, "rev-vdW-DF2": 2.4, "RPBE": 1.8, "ωB97M-V on a cluster": -0.2}, "spread_in_decades": 2.6}]}]}, "states": {"about": "All of these are r²SCAN+rVV10's, unless a key names another method. An atom's number is its place in the cell, and a bonded neighbour is any atom within about 1.3 times the sum of the covalent radii, which at a saddle can be a mere contact. Energies count from the surface before the step, with any arriving gas far away. An imaginary wavenumber is from DFT's curvature along a direction that the optimiser's model gave, so its size is a lower limit. Stiff vibrations are the harmonic ones above 1300 cm⁻¹, of the atoms around the reacting bonds alone. Bader's charges are left out where their basins were doubtful, and on a slab with covalent bonds between like atoms, where their signs can mislead. Löwdin's are on another scale, and are too positive by the electrons that their orbitals miss, as their mean shows. A slab's gap and edges are those of the whole thin slab at its k-points, surface states and underside included, so they aren't the material's own. Those points omit Γ, so they can overstate even the slab's gap, and serve only to compare states. Where a molecule has no bound empty level, its LUMO is a state of its box. The dipole is the whole cell's, and is positive where its positive end is on top.", "in_order": [{"state": "the surface before the step", "is": "a minimum", "stiff_vibrations_per_cm": [2015, 2043], "bonded_neighbours_Å": {"Ge4": "Ge8 2.43, Ge7 2.43, Ge16 2.43", "Ge8": "Ge4 2.43, Ge5 2.50, Ge20 2.57"}, "loewdin_charges_e": {"Ge4": 0.18, "Ge8": -0.08, "mean of all atoms": 0.03}, "gap_eV": {"r²SCAN+rVV10": 0.98, "HSE06-D3(BJ)": 1.33}, "band_edges_from_the_vacuum_eV": {"r²SCAN+rVV10": {"highest_filled": -5.0, "lowest_empty": -4.02}, "HSE06-D3(BJ)": {"highest_filled": -5.14, "lowest_empty": -3.81}}, "dipole_e_Å": -0.06}, {"state": "the arriving gas", "is": "a molecule of H₂O", "lengths_Å": {"O83–H84": 0.96}, "stiff_vibrations_per_cm": [1642, 3812, 3915], "bonded_neighbours_Å": {"O83": "H84 0.96, H85 0.96", "H84": "O83 0.96"}, "loewdin_charges_e": {"O83": -0.73, "H84": 0.43, "mean of all atoms": 0.04}, "homo_lumo_gap_eV": {"r²SCAN+rVV10": 7.22, "HSE06-D3(BJ)": 7.97}}, {"state": "the adsorbed complex", "is": "a minimum off the path, the lowest that was found with the gas whole, which may lie at another site", "energy_eV": -0.71, "lengths_Å": {"O83–H84": 0.97, "O83–Ge4": 2.19, "H84–Ge4": 2.68}, "stiff_vibrations_per_cm": [1617, 1992, 2040, 3554, 3624], "bonded_neighbours_Å": {"Ge4": "O83 2.19, Ge16 2.44, Ge7 2.45, Ge8 2.47", "O83": "H84 0.97, H85 0.97, Ge4 2.19", "H84": "O83 0.97"}, "loewdin_charges_e": {"Ge4": 0.31, "O83": -0.58, "H84": 0.43, "mean of all atoms": 0.03}, "gap_eV": {"r²SCAN+rVV10": 1.69, "HSE06-D3(BJ)": 2.06}, "dipole_e_Å": 0.07}, {"state": "the path's start", "is": "a minimum", "energy_eV": -0.64, "lengths_Å": {"O83–Ge4": 2.21, "H84–Ge8": 3.19, "O83–H84": 0.97}}, {"state": "the saddle", "is": "a saddle", "energy_eV": 0.34, "lengths_Å": {"O83–Ge4": 1.96, "H84–Ge8": 1.77, "O83–H84": 1.4}, "angles_deg": {"H84–O83–Ge4": 83, "O83–H84–Ge8": 129}, "imaginary_wavenumber_per_cm": 1262, "stiff_vibrations_per_cm": [2010, 2049, 3732], "bonded_neighbours_Å": {"Ge4": "O83 1.96, Ge16 2.42, Ge8 2.43, Ge7 2.43", "Ge8": "H84 1.77, Ge4 2.43, Ge5 2.45, Ge20 2.45", "O83": "H85 0.97, Ge4 1.96", "H84": "Ge8 1.77"}, "loewdin_charges_e": {"Ge4": 0.39, "Ge8": -0.14, "O83": -0.64, "H84": 0.2, "mean of all atoms": 0.03}, "gap_eV": {"r²SCAN+rVV10": 1.91, "HSE06-D3(BJ)": 2.3}, "dipole_e_Å": -0.02}, {"state": "the path's end", "is": "a minimum", "energy_eV": -1.45, "lengths_Å": {"O83–Ge4": 1.8, "H84–Ge8": 1.54, "O83–H84": 3.93}, "stiff_vibrations_per_cm": [2036, 2042, 2049, 3771], "bonded_neighbours_Å": {"Ge4": "O83 1.80, Ge7 2.43, Ge8 2.44, Ge16 2.44", "Ge8": "H84 1.54, Ge5 2.43, Ge20 2.44, Ge4 2.44", "O83": "H85 0.96, Ge4 1.80", "H84": "Ge8 1.54"}, "loewdin_charges_e": {"Ge4": 0.52, "Ge8": 0.06, "O83": -0.72, "H84": -0.02, "mean of all atoms": 0.03}, "gap_eV": {"r²SCAN+rVV10": 2.12, "HSE06-D3(BJ)": 2.48}, "dipole_e_Å": -0.11}]}, "structures": {"about": "Positions in Å of the reacting groups and the atoms that hold them, with the vacuum along +z. The slab is periodic in its plane, so two bonded atoms may be printed a cell apart. The minima and saddles are r²SCAN+rVV10's.", "the path's start": "Ge4 2.18 4.50 14.93; Ge5 5.90 4.33 15.19; Ge7 0.01 5.61 15.18; Ge8 4.05 5.96 15.60; Ge16 2.01 2.81 13.18; Ge20 3.99 7.01 13.32; O83 2.25 3.13 16.67; H84 2.82 3.57 17.32; H85 2.71 2.31 16.44", "the saddle": "Ge4 2.08 4.41 14.93; Ge5 5.94 4.28 15.15; Ge7 -0.01 5.64 15.15; Ge8 4.02 5.80 15.32; Ge16 1.98 2.71 13.21; Ge20 4.02 7.14 13.28; O83 2.37 4.00 16.83; H84 3.22 5.12 16.75; H85 2.95 3.24 16.96", "the path's end": "Ge4 1.99 4.27 15.18; Ge5 6.00 4.26 15.19; Ge7 -0.01 5.65 15.21; Ge8 4.01 5.65 15.20; Ge16 2.00 2.83 13.21; Ge20 4.00 7.07 13.22; O83 1.88 3.24 16.65; H84 4.01 6.54 16.46; H85 2.61 2.62 16.70"}, "run_times": ["relaxations with the learned potential PET-MAD and D3(BJ) (82 atoms): 18 s on 8 vCPUs (Intel Xeon).", "search for the step's paths with the learned potential PET-MAD and D3(BJ) (85 atoms): 1,268 s on 16 vCPUs (AMD EPYC).", "r²SCAN+rVV10 relaxation in our DFT code, with the learned potential PET-MAD choosing the steps, 4 runs (82 to 85 atoms): 75 to 104 s each on 16 vCPUs (AMD EPYC).", "r²SCAN+rVV10 single point in our DFT code, with a search for lower electronic states, 7 runs (82 to 85 atoms): 118 to 334 s each on 16 vCPUs (AMD EPYC, Intel Xeon, Intel Xeon Platinum 8488C).", "r²SCAN+rVV10 relaxation of a molecule in our DFT code, with the learned potential PET-MAD choosing the steps (3 atoms): 17 s on 8 vCPUs (AMD EPYC).", "r²SCAN+rVV10 single point of a molecule in our DFT code, with a search for lower electronic states (3 atoms): 13 s on 8 vCPUs (AMD EPYC).", "r²SCAN+rVV10 search for saddles and their ends in our DFT code, with the learned potential PET-MAD choosing the steps (85 atoms): 698 s on 16 vCPUs (AMD EPYC).", "rev-vdW-DF2 single point of a molecule in our DFT code, with a search for lower electronic states (3 atoms): 9 s on 8 vCPUs (AMD EPYC).", "RPBE single point of a molecule in our DFT code, with a search for lower electronic states (3 atoms): 5 s on 8 vCPUs (AMD EPYC).", "HSE06-D3(BJ) single point of a molecule in our DFT code, with a search for lower electronic states (3 atoms): 10 s on 8 vCPUs (AMD EPYC).", "rev-vdW-DF2 single point in our DFT code, with a search for lower electronic states (82 atoms): 141 s on 16 vCPUs (AMD EPYC).", "RPBE single point in our DFT code, with a search for lower electronic states (82 atoms): 165 s on 16 vCPUs (Intel Xeon 6975P-C).", "HSE06-D3(BJ) single point in our DFT code, with a search for lower electronic states (82 atoms): 29 s on one H100.", "rev-vdW-DF2 single points on 3 structures in our DFT code, with a search for lower electronic states (85 atoms): 651 s on 16 vCPUs (Intel Xeon).", "RPBE single points on 3 structures in our DFT code, with a search for lower electronic states (85 atoms): 294 s on 16 vCPUs (AMD EPYC).", "HSE06-D3(BJ) single points on 3 structures in our DFT code, with a search for lower electronic states (85 atoms): 91 s on one H100.", "r²SCAN+rVV10 force constants by finite differences in our DFT code, 4 runs (82 to 85 atoms): 651 to 7,011 s each on 16 vCPUs (AMD EPYC, Intel Xeon).", "r²SCAN+rVV10 force constants by finite differences in our DFT code (3 atoms): 33 s on 8 vCPUs (AMD EPYC).", "single points of a molecule or a capped cluster in HSE06-D3(BJ), ωB97M-V, r²SCAN+rVV10, in a triple-zeta basis, in our DFT code, 5 runs (3 to 21 atoms): 4 to 154 s each on 8 vCPUs (AMD EPYC, Intel Xeon).", "CCSD(T) of a molecule or a capped cluster in a triple-zeta basis, with MP2 in a quadruple-zeta one, in our DFT code, 4 runs (18 to 21 atoms): 71 to 193 s each on 32 vCPUs (AMD EPYC, Intel Xeon).", "CCSD(T) of a molecule or a capped cluster in a triple-zeta basis, with MP2 in a quadruple-zeta one, in our DFT code (3 atoms): 6 s on 8 vCPUs (AMD EPYC)."]}